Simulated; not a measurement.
{"formula": "Ru5Pt", "space_group": "P-62m", "property": "electric field gradients and quadrupole couplings", "method": {"name": "r²SCAN", "program": "our DFT code", "known_error": "In our tests on 74 crystals, 83 quadrupole couplings of various elements lay typically 10% from the measured ones, and within 25% four times in five, though small ones can be far off."}, "notes": ["The gradients are for atoms at rest. Vzz is the tensor's principal value of largest size. A coupling is the size of eQVzz/h, for the isotope's tabulated quadrupole moment Q (Stone, IAEA, INDC(NDS)-0833, 2021). A site's number counts its element's sites in the structure's order. The gradients are calculated with harder PAW data than usual, which can change the gradients at elements other than Pt by about a tenth.", "Spin–orbit coupling is left out, which can move the gradients at and beside Pt. In our tests it moved some heavy elements' by next to nothing, and Bi's in Bi₂Se₃ by over half.", "The gradient at Pt is what is left of large parts that cancel. In our repeats of gradients over 0.3 × 10²¹ V/m² that passed our other checks, our DFT code's and VASP's sizes differed by over a quarter at 3 of 36 sites of Pd and 12 of 55 of Pt."], "caution": "Some of these results are doubtful; see the notes after them.", "values": {"sites": {"Ru1": {"Vzz_1e21_V_per_m2": -1.92, "asymmetry": 0.0, "isotope": "101Ru", "quadrupole_coupling_size_MHz": 21.4, "highest_NQR_line_MHz": 6.42}, "Ru2": {"Vzz_1e21_V_per_m2": -1.03, "asymmetry": 0.12, "isotope": "101Ru", "quadrupole_coupling_size_MHz": 11.4, "highest_NQR_line_MHz": 3.42}}}, "structure": {"cell": {"a": 4.705, "c": 4.307}, "sites": [["Ru", "2c", "1/3", "2/3", 0], ["Ru", "3g", 0.3401, 0, 0.5], ["Pt", "1a", 0, 0, 0]], "relaxed_in": "r²SCAN", "starting_structure": "a calculated one from the Alexandria database"}, "ground_state": {"method": "r²SCAN", "program": "our DFT code", "energy_above_hull_meV_per_atom": 19, "magnetic_order": "none"}, "notes_on_the_results": {"notes": ["At Pt, a coarser mesh of k-points changes the gradient by 21%.", "By Löwdin's projections, Pt's d orbitals hold 8.76 electrons, and dxy + dx²−y² − (dxz + dyz)/2 − dz² is +0.05, with z along the axis of Vzz. These counts move charge from anions to cations, so they compare only between sites with like neighbours, and to about 0.03 electron. A positive imbalance makes Vzz more positive, but uneven p orbitals, which aren't counted, often outweigh it.", "At Ru1 and Ru2, a coarser mesh of k-points may change the gradient by up to a quarter, or by 0.04 × 10²¹ V/m² where it is small."]}, "run_times": {"this_property": ["Our DFT code, r²SCAN single point with electric field gradients, 2 runs (6 atoms, 800 eV cutoff): 86 s (2,940 k-points) and 93 s (5,700 k-points) on 4 vCPUs (AMD EPYC).", "Our DFT code, r²SCAN single point (6 atoms, 1,452 k-points): 22 s on 4 vCPUs (AMD EPYC).", "Together these used 13 vCPU-minutes."]}}